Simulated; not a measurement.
{"formula": "AgCuSnF6", "space_group": "P-31c", "property": "magnetic ground state among collinear orders", "method": {"name": "r²SCAN", "program": "dft", "known_error": "On oxides and halides that come out as metals without a U in our tests, it told rightly whether a magnet has a net moment or is an antiferromagnet in 25 of 44, and gave moments to 32 of 38 that have no magnetic order. Its competing phases and elements may have used any of our builds. Put on one zero, their energies agreed within 0.13 meV per atom in nine of ten, but about one magnetic run in fifty ended in another state."}, "notes": ["The moments are spins alone, and a site's is that within a sphere whose radius is about 0.4 of its atom's shortest bond.", "The values with spin–orbit coupling rest on a further run, with no atom moved and the spins started along c. All the others leave it out.", "Without a U, r²SCAN can turn an insulating oxide or halide with moments into a metal.", "r²SCAN can give a metal moments that are too large, or that the real one lacks, and can choose the wrong order."], "caution": "Some of these results are doubtful; see the notes after them.", "structure": {"cell": {"a": 5.628, "c": 9.811}, "sites": [["Ag", "2b", 0, 0, 0], ["Cu", "2c", "1/3", "2/3", 0.25], ["Sn", "2d", "2/3", "1/3", 0.25], ["F", "12i", 0.0307, 0.3803, 0.6384]], "relaxed_in": "r²SCAN", "starting_structure": "a calculated one from the Alexandria database"}, "values": {"magnetic_order": "ferromagnetic", "kind_of_order_is_decided_in_this_method": false, "net_moment_μB_per_formula_unit": 0.06, "magnetisation_T": 0.005, "site_moments_μB": {"Cu": 0.06}, "spin_polarisation_at_fermi_level_percent": -88, "with_spin_orbit": {"net_spin_moment_μB_per_formula_unit": 0.06}, "without_it_on_the_same_k_points": {"net_spin_moment_μB_per_formula_unit": 0.05}, "list_of_orders": [{"order": "parallel spins", "energy_meV_per_magnetic_atom": 0}, {"order": "no moments", "energy_meV_per_magnetic_atom": 1.5}]}, "ground_state": {"method": "r²SCAN", "program": "dft", "energy_above_hull_meV_per_atom": 120}, "notes_on_the_results": {"notes": ["By their coarse meshes of k-points, the list's energies can be several meV off.", "The polarisation is averaged over about 0.1 eV, and is negative since it favours the minority spin.", "The magnetic order is undecided, since the lowest states are too close to rank with confidence. The values are for one of them.", "This is the lowest state found from seven collinear starts. The list's distances and energies, per Cu, are from rougher runs with fewer k-points, on the structure relaxed from parallel spins. With the full k-points, and relaxed only where that promised a gain, the best other state lies 1.4 meV per Cu higher."]}}